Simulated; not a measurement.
{"formula": "Cs2Zn3O4", "space_group": "Ibam", "property": "Bader charges", "method": {"name": "r²SCAN, with Bader's analysis of the density", "program": "our DFT code", "known_error": "In our tests on over 100 crystals, our DFT code's and VASP's mean charges of an element differed by 0.01 e in the median, and by about 0.3 e at most, in perchlorates, where our DFT code's match a calculation with all the electrons."}, "notes": ["A Bader charge is not an oxidation state: in a salt it's usually smaller, and in an alloy it also counts how the atoms share the space.", "Our own script averages the atoms' charges, and gives any maximum of the density on a bond between two like atoms of a non-metal or metalloid to those atoms.", "The remaining notes are on the crystal's structure and ground state.", "The gap in r²SCAN is typically 20 to 30% too narrow, by our tests."], "values": {"mean_charges_e": {"Cs": 0.82, "Zn": 1.2, "O": -1.31}, "mean_basin_volumes_Å3": {"Cs": 29.8, "Zn": 11.1, "O": 15.2}}, "structure": {"cell": {"a": 5.231, "b": 9.681, "c": 12.172}, "sites": [["Cs", "8j", 0.2495, 0.3778, 0], ["Zn", "4a", 0, 0, 0.25], ["Zn", "8g", 0, 0.2913, 0.25], ["O", "16k", 0.2094, 0.1389, 0.1681]], "relaxed_in": "r²SCAN", "starting_structure": "a calculated one from the Open Quantum Materials Database"}, "ground_state": {"method": "r²SCAN", "program": "our DFT code", "energy_above_hull_meV_per_atom": 0, "magnetic_order": "none"}, "run_times": {"this_property": ["Our DFT code, r²SCAN single point with Bader charges (18 atoms, 135 k-points): 34 s on 4 vCPUs (Intel Xeon)."]}}